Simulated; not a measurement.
{"formula": "Ca2CoZrO6", "space_group": "P2_1/c", "property": "lattice thermal conductivity", "of": {"temperature_K": 600}, "method": {"name": "the phonons' Boltzmann equation with three-phonon, four-phonon and isotope scattering but none by spins, and wave-like tunnelling between branches, on forces from r²SCAN+U", "program": "The DFT code, phono3py 4.13 and FourPhonon 1.3, with our own scripts for the force constants", "known_error": "Our test against measurement left out runs that failed such a check."}, "notes": ["The crystal is taken as perfectly ordered, and any mixing of its elements on one kind of site, as in a solid solution, would usually lower the conductivity, and greatly if their masses differ widely.", "An element's sites are numbered in the order in which the structure lists them.", "Wavevectors q are in the reciprocal axes of the conventional cell.", "The remaining notes are on the crystal's structure and ground state.", "In our tests on oxides, the gap in r²SCAN with a U missed measured ones by 0.5 eV on average, and was about as often too wide as too narrow.", "r²SCAN+U can choose the wrong magnetic order, or give one to a crystal that really has none."], "caution": "Some of these results are doubtful; see the notes after them.", "values": {"conductivity_W_per_m_K": null}, "structure": {"cell": {"a": 5.41, "b": 5.489, "c": 9.36, "beta": 124.81}, "sites": [["Ca", "4e", 0.2377, 0.0439, 0.7483], ["Co", "2a", 0, 0, 0], ["Zr", "2d", 0.5, 0, 0.5], ["O", "4e", 0.1525, 0.2208, 0.4578], ["O", "4e", 0.2355, 0.6984, 0.4574], ["O", "4e", 0.3186, 0.0214, 0.2374]], "relaxed_in": "r²SCAN+U (U = 2.3 eV on Co)", "starting_structure": "a guess, made by putting other elements into a known structure and scaling its cell"}, "ground_state": {"method": "r²SCAN+U", "program": "dft", "energy_above_hull_meV_per_atom": 65, "magnetic_order": "antiferromagnetic"}, "notes_on_the_results": {"notes": ["Those differ slightly, which adds to the error of any difference between the runs, and can by itself fail a check.", "The conductivity isn't settled, since the fitted force constants miss the cubic forces by 36.5%, where the limit is 25%. That is a failure of the fit, which in a magnet or a metal can come of the electrons changing their state as the atoms move.", "The solution itself came to 3.24 W/(m K), as a mean over directions. That and the figures below may be far off, and count as no values. The force constants were fitted to the forces in 70 randomly displaced supercells, with Born charges found by perturbation theory with PBEsol+U, on the crystal as relaxed in that, with a U of 3.32 eV on Co.", "By direction, the solution came to 3.19 W/(m K) along a, 3.08 along b and 3.23 along c, and its principal values are 3.08, 3.13 and 3.51. The lowest lies along b.", "The forces are those of the antiferromagnetic state that was calculated, at 0 K. Its spins or orbitals then have less symmetry than the crystal, so the fit averages the force constants over their domains, and misses the harmonic forces by 0.9%. Heat that the spins carry is left out, and so is their scattering of phonons. That scattering would lower the lattice's part, above all where the spins are disordered. In our test at 300 K, MnF₂, MnO and MnTe, and NiO and Fe₂O₃ with a U, came out at 0.7 to 1.4 times their measured conductivities, but Cr₂O₃ at 3.4 times.", "The heat capacity is 3.39 MJ/(m³ K). In displacements as large as classical thermal motion's, the cubic forces are 21% of the harmonic ones. The strongest bonds set that figure, which says little of a loosely held atom. Over all the modes, most of which carry little heat, the phonons' widths are on average 4.3% of their frequencies. Four-phonon collisions make 12% of the scattering of those that carry the heat.", "Half of the heat is carried by phonons below 83 cm⁻¹, and nine tenths below 303, in a spectrum that reaches 766. Half is carried by free paths of over 12 nm, in modes that hold 0.61% of the heat capacity. Half is carried by phonons that are faster than 3.7 km/s, and half by those that live longer than 2.9 ps. These medians follow whichever modes still carry the heat, so more scattering can raise them.", "By frequency, in steps of 50 cm⁻¹ from zero, the shares of the heat are 19, 43, 13, 6, 6, 3, 2, 2 and 3%, with 3% above 450. By branch, counted from the lowest at each wavevector, the first 6 carry 22, 21, 25, 3, 3 and 2%, and the other 54 together 25%.", "These are the 8 modes with the largest shares of the heat on this mesh of 405 wavevectors, each with its number of equivalent wavevectors, its frequency, speed and lifetime, and their joint share: branch 3 at q = (0, 1/9, 1/5), ×4, 87 cm⁻¹, 7.5 km/s, 4.7 ps, 3.2%; branch 3 at q = (1/9, 0, 0), ×2, 62 cm⁻¹, 7.2 km/s, 8.0 ps, 3.1%; branch 3 at q = (0, 1/9, 0), ×2, 52 cm⁻¹, 7.5 km/s, 8.6 ps, 3.0%; branch 3 at q = (1/9, 1/9, −1/5), ×4, 80 cm⁻¹, 7.3 km/s, 4.6 ps, 2.9%; branch 3 at q = (1/9, 0, −1/5), ×2, 61 cm⁻¹, 7.5 km/s, 6.6 ps, 2.6%; branch 3 at q = (0, 0, 1/5), ×2, 70 cm⁻¹, 7.8 km/s, 5.8 ps, 2.6%; branch 3 at q = (1/9, 1/9, 0), ×4, 83 cm⁻¹, 7.3 km/s, 3.2 ps, 2.0%; branch 1 at q = (1/9, 1/9, 0), ×4, 41 cm⁻¹, 3.7 km/s, 12 ps, 2.0%. The modes nearest Γ also stand for the longer waves that the mesh misses, so their shares, and those of the lowest frequencies, depend on the mesh.", "It would be 11% higher without four-phonon scattering, the same with one isotope of each element, and the same by relaxation times, which treat every collision as resisting the flow. Tunnelling between modes gives 28% of it, or 0.89 W/(m K), which is left out of the shares of the heat above. Our own correction for the longest sound waves, which phono3py's mesh samples poorly, gives 12% of the conductivity. In grains of 100 nm, whose walls scatter every phonon, it is 2.82 W/(m K), or 87% as much. That includes 0.89 W/(m K) of tunnelling, which was calculated again with the walls' scattering added to the modes' widths. Of the heat in those grains, tunnelling aside, half is carried below 90 cm⁻¹ and nine tenths below 355, and the lowest three branches carry 61%. With tunnelling, the conductivity within such a grain is 2.81 W/(m K) along a, 2.66 along b and 2.83 along c. Tunnelling isn't calculated again for the mean values without four-phonon scattering and with one isotope of each element, but is held at 0.89 W/(m K).", "By the fitted force constants, the lowest optical mode at Γ is 115 cm⁻¹, moving the atoms mostly along a, with 44% of its kinetic energy on Zr, 30% on Ca and 18% on O (10% on O1); and the lowest mode of the waves that double the cell, at q = (0, 0, 1/2), is 79 cm⁻¹, moving the atoms mostly along a, with 35% of its kinetic energy on Zr, 26% on O (10% on O1), 25% on Ca and 14% on Co. A mode can be low because its atoms are heavy, so these shares needn't show which atom is held most loosely.", "At 600 K its phonons are strongly damped. Heat then also shifts their frequencies, which is left out, and can change the value by a third or more.", "A separate calculation of its harmonic spectrum, by frozen waves, found no imaginary mode at its own wavevectors."]}, "run_times": {"this_property": ["Drawing of randomly displaced supercells: 2 s on 4 vCPUs (AMD EPYC).", "r²SCAN+U single point, 70 runs (spin-polarised): from 30 s (60 atoms, 12 k-points) to 17 min (100 atoms, 2×2×2 k-mesh) on 16 vCPUs, summing to 5.4 h.", "r²SCAN+U single point, 3 runs (100 atoms, 6 k-points, spin-polarised): 22 to 40 min each on 32 vCPUs, summing to 86 min.", "r²SCAN+U single point (60 atoms, 9 k-points, spin-polarised): 19 min on 16 vCPUs (Intel Xeon).", "PBEsol+U single point, 4 runs (20 atoms, spin-polarised): from 19 s (24 k-points, light settings) to 38 s (36 k-points) on 4 vCPUs (Intel Xeon), summing to 98 s.", "PBEsol+U single point (20 atoms, 180 k-points, spin-polarised): 14 s on 16 vCPUs (AMD EPYC).", "PBEsol+U search for the lowest filling of the orbitals, 2 runs (20 atoms, 12 k-points, spin-polarised, light settings): 20 s to 2.6 min each on 4 vCPUs (Intel Xeon).", "PBEsol+U relaxation (20 atoms, 36 k-points, spin-polarised, 6 steps): 19 s on 16 vCPUs (Intel Xeon).", "PBEsol+U single point with band energies, 3 runs (20 atoms, 180 k-points, spin-polarised): from 23 s (bands at 59 k-points) to 49 s (bands at 156 k-points) on 16 vCPUs, summing to 99 s.", "PBEsol+U DFPT permittivity and Born charges with their ground state (20 atoms, 96 k-points, further k-points of its own for the field's response, spin-polarised): 11 min on 16 vCPUs (Intel Xeon).", "phono3py and FourPhonon, phonon Boltzmann transport with three-phonon scattering and randomly sampled four-phonon processes, after a fit of force constants to given forces (20 atoms, 405 three-phonon q-points): 6.0 min on 16 vCPUs (AMD EPYC).", "Together these used 142 vCPU-hours."]}}